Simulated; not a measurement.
{"formula": "K3Cd2PtO6", "space_group": "C2/m", "property": "magnetocrystalline anisotropy and orbital moments", "method": {"name": "r²SCAN with spin–orbit coupling, by second variation with a local stand-in for r²SCAN's exchange–correlation kernel in the spins' response", "program": "dft", "known_error": "On 20 ferromagnetic metals in our tests, given their measured structures and orders, it had the measured easy direction for 15 and the anisotropy constant within a factor of two for 10, but another order can reverse its sign."}, "notes": ["These values belong to the calculated collinear order, which may well not be the real one, and another order would have others.", "The finest k-mesh has 1,920 points, with 102 empty bands and a smearing of 0.1 eV.", "An element's sites are numbered as they come in the structure.", "The remaining notes are on the crystal's structure and ground state.", "Without a U, r²SCAN can turn an insulating oxide or halide with moments into a metal.", "The magnetic orders were compared without spin–orbit coupling, which is strong on Pt, and can change which is lowest.", "r²SCAN can give a metal moments that are too large, or that the real one lacks, and can choose the wrong order."], "caution": "The crystal's structure or ground state is in some doubt; see the notes after the results.", "values": {"anisotropy_constant_MJ_per_m3": null}, "structure": {"cell": {"a": 5.814, "b": 10.06, "c": 6.223, "beta": 108.2}, "sites": [["K", "2a", 0, 0, 0], ["K", "4g", 0, 0.3267, 0], ["Cd", "4h", 0, 0.166, 0.5], ["Pt", "2d", 0, 0.5, 0.5], ["O", "4i", 0.2716, 0, 0.687], ["O", "8j", 0.2082, 0.3538, 0.6841]], "relaxed_in": "r²SCAN", "starting_structure": "a calculated one from the Alexandria database"}, "ground_state": {"method": "r²SCAN", "program": "dft", "energy_above_hull_meV_per_atom": 0, "magnetic_order": "ferromagnetic", "kind_of_order_is_decided_in_this_method": false}, "notes_on_the_results": {"notes": ["None of the figures below is given as a value, since it is an oxide or a halide that comes out as a metal, which is often false and then spoils the anisotropy.", "Spin–orbit coupling is added to the collinear state by second variation. In r²SCAN the spin moments within atomic spheres are Pt 0.31, O1 0.09, O2 0.09 μB. The net spin moment gives μ₀M = 0.07 T.", "The easiest direction comes out as b. Spins along [1 0 0.01] cost 0.31 meV per magnetic atom more, and along [0.32 0 1], the hardest, 8.44. The barrier between the first two is K = 0.29 MJ/m³, to within about 0.09 from the k-points and their smearing.", "Orbital moments within atomic spheres, in second variation, with the spins along b and then along [1 0 0.01], and positive where parallel to the atom's spin: Cd −0.002 and −0.003; Pt 0.202 and 0.197; O1 0.005 and 0.018; O2 0.015 and 0.009 μB.", "The remaining notes are on the crystal's structure and ground state.", "The magnetic order is undecided, since the lowest states are too close to rank with confidence.", "The ground state's Fermi level lies about 0.3 eV below a gap of about 2.4 eV, with 1 hole between them for every 12 atoms.", "Spin–orbit coupling takes the ground state's density of states at the Fermi level from 0.39 to 0.54 per eV per atom.", "Spin–orbit coupling takes the ground state's largest spin moment from 0.31 to 0.21 μB."]}, "run_times": {"this_property": ["r²SCAN single point with force-theorem magnetic anisotropy, 2 runs (12 atoms, 240 k-points, spin-polarised): 61 s and 3.8 min (1,920-point k-mesh for the non-self-consistent bands) on 16 vCPUs (Intel Xeon).", "pymatgen, Ewald sums of magnetic dipoles: 1 s on 4 vCPUs (AMD EPYC).", "Together these used 77 vCPU-minutes."]}}